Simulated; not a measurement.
{"material": "amorphous SiO₂/largely crystalline HfO₂ with an oxide layer of 75% Dy and 25% Sr", "family": "dipole layers between amorphous silica and largely crystalline hafnia", "design": {"dopant": "Dy", "codopant": "Sr", "share": 25}, "added_cations_1e14_per_cm2": {"Dy": 5.44, "Sr": 1.81}, "method": "Learned potentials made this structure. NEP89 quenched the two films, and PET-MAD relaxed them, and then, with every mass set to 25 u, melted the middle of the stack at 5000 K, held it at 3200 K for 4.5 ps, cooled it to 1400 K in 9 ps and then to 100 K, and relaxed it. r²SCAN in our DFT code at 500 eV (PAW, Γ point, dipole correction) then relaxed it for up to 12 steps, towards 0.12 eV/Å. Atoms tagged 0 stayed where the potentials put them, and those tagged 2 moved as one body. The undoped stacks' and crystalline oxides' values were calculated beforehand in our DFT code, with the same PAW files. A threshold shift is the vacuum step of a blank, which is the same stack with a layer of HfO₂, less this stack's. The learned potential is poor for open 4f shells, so it melted Y in place of Dy, and only the DFT relaxation tells the two apart. There Dy is trivalent, with its 4f electrons held in the core, so their levels are left out of the gap.", "check_against_measurements": "This method missed its check: for six elements, differences between mean shifts were 0.32 V off, where 0.25 was allowed and predicting no change gives 0.44. That supports a large change's direction, and not its size. The other quantities are unchecked. Measured with Dy alone, in other stacks: about −0.25 V from a 1 nm cap, of which an unknown share reached the interface (Van Elshocht et al., Journal of Vacuum Science and Technology B 27, 209, 2009). Measured with Sr alone, in other stacks: the most negative of five caps of unknown dose (Kirsch et al., Applied Physics Letters, 2008), whose shifts were 0.25 to 0.6 V in size (Sivasubramani et al., VLSI Symposium 2007).", "limits": "There is no silicon channel, gate metal or fixed charge, and the layer was put at the interface by hand. The potentials have no explicit long-range electrostatics. PET-MAD's energies favour large dipoles more than r²SCAN's do, so it probably exaggerates differences between layers. The slab's free faces can set its gap. The melt's height is fixed by an assumed volume for each oxide, which the added thickness mostly repeats.", "note": "This is one small glass. Its step scatters from glass to glass by 0.6 to 1.2 V, depending on the layer, so only the mean of many is a prediction. A state's shares are as our DFT code divides it among the atoms, and another division would give other shares.", "caution": "Some of these results are doubtful; see the notes after them.", "zero_of_the_shifts": "The blank only adds HfO₂ to HfO₂, which should shift nothing, yet its vacuum step lies 0.26 ± 0.05 V from that of the stack with no layer, for an unknown cause. So the zero of these shifts is unsure by about that much, and those from the blank were mostly more negative than the measured ones.", "threshold_shift_of_all_cells_V": {"mean": -0.654, "standard_error": 0.077, "cells": 128, "mean_from_the_stack_with_no_layer": -0.39}, "r2SCAN": {"vacuum_step_hafnia_less_silica_eV": -0.671, "slab_gap_eV": 4.339, "highest_filled_state_shares": {"O": 0.94, "Si": 0.01, "Hf": 0.02, "Dy": 0.01, "Sr": 0.01}, "lowest_empty_state_shares": {"O": 0.42, "Si": 0.02, "Hf": 0.54, "Dy": 0.02, "Sr": 0.0}, "threshold_shift_V": -1.018, "largest_force_left_eV_per_angstrom": 0.071, "dopants": {"Dy": {"effective_coordination_number": 4.87, "oxygen_bond_angstrom": 2.218, "share_of_its_oxygens_on_Si": 0.65, "share_of_its_oxygens_on_Hf": 0.43}, "Sr": {"effective_coordination_number": 5.04, "oxygen_bond_angstrom": 2.521, "share_of_its_oxygens_on_Si": 0.55, "share_of_its_oxygens_on_Hf": 0.36}}, "Si_O_Si_bridges": 40, "oxygens_on_one_Si": 16, "O_O_bonds": 0}, "structure_from_the_learned_potentials": {"cell_angstrom": [10.5, 10.5, 29.0], "elements": "O O O O O O O O O Si O O Si Si O Si Si Si O O O O O O O Si O O O O O Si O O O O O O O O O O Si Si Si O Si O O O Si O O O Si Si O O Si Si Si O Si O Si Si O O Si O Si Si O Hf O O O O O O O Hf Hf O O O Hf Hf O Hf O O O Hf Hf O Hf O O O Hf O O O O O O Hf O O O O Hf O O Hf O Hf Hf O O O O Hf O Hf O O O O O Hf O Hf Hf O Hf Hf O Hf O Hf O O O O O Dy O Sr O O Dy O O Dy O O O Dy Sr Dy Dy", "tags": "1001000100101011101011011101100011011110001100100000001011101111101100002221211212211121211222111111121212112122211111221221121112222212212221221111111111111111111", "positions_angstrom": [[3.035, 2.422, 10.404], [7.977, 2.748, 6.762], [0.426, 9.484, 7.344], [3.434, 6.791, 14.846], [2.584, 2.646, 5.634], [4.185, 0.449, 6.096], [9.515, 9.741, 5.158], [1.513, 5.708, 9.74], [2.039, 4.202, 7.661], [7.746, 1.691, 7.957], [0.259, 1.164, 10.681], [6.371, 1.012, 7.501], [3.386, 1.739, 8.927], [0.568, 9.525, 5.718], [7.86, 2.28, 17.168], [5.085, 4.339, 9.062], [2.686, 6.444, 13.482], [9.56, 9.828, 8.132], [6.483, 10.174, 10.108], [1.297, 8.131, 5.22], [8.626, 6.148, 9.967], [4.023, 0.381, 9.525], [8.597, 4.931, 5.52], [0.035, 9.335, 12.082], [7.511, 2.072, 9.541], [2.397, 3.205, 13.774], [0.085, 3.268, 6.132], [8.502, 1.989, 14.724], [4.984, 4.117, 10.683], [8.351, 9.051, 7.376], [9.152, 0.88, 7.962], [5.559, 10.349, 6.754], [3.698, 2.969, 12.798], [2.794, 9.117, 11.935], [2.138, 6.81, 7.396], [1.665, 10.143, 14.069], [9.634, 9.405, 9.714], [5.706, 1.754, 11.485], [1.013, 2.539, 13.361], [9.245, 4.48, 8.104], [2.243, 1.184, 7.787], [7.773, 6.522, 7.472], [9.834, 10.462, 11.002], [4.16, 8.178, 11.936], [9.147, 3.828, 6.596], [1.614, 5.299, 5.338], [4.396, 2.771, 11.365], [8.038, 7.598, 5.135], [1.598, 0.23, 5.385], [6.657, 4.666, 8.731], [1.607, 3.85, 6.142], [4.051, 5.562, 8.654], [10.165, 6.702, 6.5], [6.602, 9.758, 5.614], [7.012, 1.058, 10.736], [1.216, 6.734, 6.061], [2.836, 2.893, 15.28], [5.182, 8.444, 13.13], [5.07, 9.654, 9.532], [2.69, 1.112, 6.217], [8.855, 2.897, 16.055], [3.58, 6.632, 12.15], [9.543, 8.68, 16.108], [4.666, 8.368, 10.406], [1.494, 9.099, 12.897], [8.066, 5.465, 8.652], [4.483, 2.898, 8.403], [8.349, 0.535, 11.563], [8.619, 6.443, 6.099], [5.19, 9.317, 7.985], [2.451, 5.576, 8.409], [8.099, 9.102, 5.765], [5.572, 3.984, 22.048], [4.102, 7.485, 23.435], [2.806, 2.238, 23.81], [4.374, 2.282, 19.925], [5.248, 9.234, 23.861], [6.969, 5.851, 20.239], [4.406, 3.985, 18.034], [8.101, 3.986, 21.858], [8.959, 4.449, 15.798], [6.688, 5.734, 22.339], [1.437, 2.237, 22.335], [1.742, 2.23, 20.172], [9.943, 3.679, 18.891], [1.316, 7.508, 18.448], [1.439, 9.236, 22.333], [0.581, 5.553, 18.343], [10.5, 2.234, 23.862], [3.184, 0.523, 19.766], [6.765, 7.511, 18.17], [2.807, 9.239, 23.808], [2.805, 5.74, 23.809], [4.102, 0.484, 23.438], [8.197, 4.195, 19.737], [1.697, 9.345, 20.192], [3.201, 3.944, 19.769], [5.326, 5.753, 16.354], [10.42, 2.266, 16.393], [1.887, 0.509, 18.113], [5.494, 9.191, 18.398], [2.852, 7.486, 21.851], [9.206, 8.37, 17.694], [5.246, 5.734, 23.861], [5.451, 9.401, 16.212], [8.056, 5.737, 23.814], [7.281, 2.235, 20.069], [5.774, 2.376, 18.15], [0.322, 3.987, 22.049], [6.845, 9.231, 20.184], [0.323, 7.487, 22.048], [0.0, 9.236, 23.861], [9.352, 7.486, 23.441], [0.426, 9.559, 16.406], [9.872, 0.783, 18.823], [5.584, 5.831, 18.355], [1.118, 5.613, 16.403], [0.4, 9.395, 18.548], [4.1, 3.984, 23.439], [8.102, 0.486, 21.856], [4.173, 7.542, 18.053], [8.058, 2.238, 23.816], [8.103, 7.485, 21.856], [0.686, 2.214, 18.323], [1.667, 5.617, 20.141], [6.689, 2.236, 22.341], [4.17, 9.193, 19.979], [9.436, 9.155, 20.032], [4.496, 0.492, 18.229], [2.851, 0.486, 21.852], [5.574, 0.486, 22.049], [9.354, 0.485, 23.439], [0.323, 0.486, 22.045], [1.437, 5.738, 22.335], [2.957, 7.504, 19.705], [5.248, 2.235, 23.865], [6.69, 9.236, 22.338], [8.156, 0.35, 19.737], [5.576, 7.485, 22.047], [9.352, 3.985, 23.442], [8.057, 9.238, 23.813], [8.195, 7.602, 19.615], [2.849, 3.986, 21.854], [10.499, 5.736, 23.863], [8.698, 9.838, 15.313], [1.934, 3.912, 18.124], [4.186, 5.763, 19.888], [10.396, 0.813, 14.708], [9.327, 5.996, 19.273], [3.405, 0.49, 16.011], [9.456, 7.4, 15.173], [7.004, 0.161, 18.102], [3.225, 4.821, 16.269], [6.844, 4.213, 18.334], [5.361, 1.945, 16.286], [5.444, 7.552, 15.164], [1.37, 7.458, 13.294], [10.225, 5.384, 12.327], [2.161, 4.9, 13.724], [7.016, 0.614, 15.874], [0.585, 3.425, 11.001], [10.409, 6.805, 10.872], [10.284, 5.576, 14.569]]}, "structure_after_r2SCAN": {"cell_angstrom": [10.5, 10.5, 29.0], "elements": "O O O O O O O O O Si O O Si Si O Si Si Si O O O O O O O Si O O O O O Si O O O O O O O O O O Si Si Si O Si O O O Si O O O Si Si O O Si Si Si O Si O Si Si O O Si O Si Si O Hf O O O O O O O Hf Hf O O O Hf Hf O Hf O O O Hf Hf O Hf O O O Hf O O O O O O Hf O O O O Hf O O Hf O Hf Hf O O O O Hf O Hf O O O O O Hf O Hf Hf O Hf Hf O Hf O Hf O O O O O Dy O Sr O O Dy O O Dy O O O Dy Sr Dy Dy", "tags": "1001000100101011101011011101100011011110001100100000001011101111101100002221211212211121211222111111121212112122211111221221121112222212212221221111111111111111111", "positions_angstrom": [[3.029, 2.448, 10.407], [7.977, 2.748, 6.762], [0.426, 9.484, 7.344], [3.417, 7.04, 14.758], [2.584, 2.646, 5.634], [4.185, 0.449, 6.096], [9.515, 9.741, 5.158], [1.504, 5.73, 9.722], [2.039, 4.202, 7.661], [7.746, 1.691, 7.957], [0.211, 1.258, 10.593], [6.371, 1.012, 7.501], [3.38, 1.765, 8.932], [0.568, 9.525, 5.718], [7.81, 2.698, 16.956], [5.086, 4.349, 9.059], [2.683, 6.634, 13.409], [9.56, 9.828, 8.132], [6.503, 10.226, 10.081], [1.297, 8.131, 5.22], [8.658, 6.161, 9.943], [4.042, 0.42, 9.509], [8.597, 4.931, 5.52], [0.032, 9.447, 12.021], [7.497, 2.112, 9.526], [2.372, 3.412, 13.71], [0.085, 3.268, 6.132], [8.503, 2.334, 14.531], [4.989, 4.14, 10.677], [8.351, 9.051, 7.376], [9.152, 0.88, 7.962], [5.559, 10.349, 6.754], [3.707, 3.072, 12.803], [2.776, 9.257, 11.839], [2.138, 6.81, 7.396], [1.649, 10.376, 13.945], [9.623, 9.432, 9.71], [5.695, 1.788, 11.498], [1.012, 2.739, 13.238], [9.245, 4.48, 8.104], [2.243, 1.184, 7.787], [7.773, 6.522, 7.472], [9.82, 10.544, 10.964], [4.139, 8.318, 11.878], [9.147, 3.828, 6.596], [1.614, 5.299, 5.338], [4.381, 2.812, 11.368], [8.038, 7.598, 5.135], [1.598, 0.23, 5.385], [6.657, 4.666, 8.731], [1.607, 3.85, 6.142], [4.051, 5.562, 8.654], [10.165, 6.702, 6.5], [6.602, 9.758, 5.614], [7.002, 1.109, 10.733], [1.216, 6.734, 6.061], [2.732, 3.144, 15.241], [5.148, 8.653, 13.058], [5.092, 9.703, 9.515], [2.69, 1.112, 6.217], [8.823, 3.279, 15.844], [3.572, 6.777, 12.078], [9.533, 9.082, 15.983], [4.68, 8.417, 10.364], [1.489, 9.28, 12.826], [8.066, 5.465, 8.652], [4.479, 2.913, 8.4], [8.342, 0.595, 11.547], [8.619, 6.443, 6.099], [5.19, 9.317, 7.985], [2.451, 5.576, 8.409], [8.099, 9.102, 5.765], [5.575, 4.464, 21.887], [4.105, 7.964, 23.274], [2.809, 2.718, 23.65], [4.368, 2.728, 19.805], [5.252, 9.714, 23.7], [6.962, 6.319, 20.068], [4.414, 4.406, 17.92], [8.104, 4.466, 21.697], [8.875, 4.83, 15.57], [6.691, 6.214, 22.178], [1.441, 2.717, 22.175], [1.727, 2.693, 20.006], [9.931, 4.137, 18.699], [1.323, 7.97, 18.288], [1.442, 9.716, 22.172], [0.581, 6.01, 18.216], [10.503, 2.714, 23.701], [3.178, 0.986, 19.616], [6.757, 7.954, 17.99], [2.81, 9.719, 23.647], [2.808, 6.22, 23.648], [4.105, 0.964, 23.277], [8.202, 4.662, 19.577], [1.692, 9.814, 20.035], [3.203, 4.382, 19.632], [5.314, 6.097, 16.23], [10.382, 2.682, 16.219], [1.877, 0.959, 17.96], [5.497, 9.644, 18.25], [2.855, 7.966, 21.69], [9.212, 8.762, 17.562], [5.25, 6.214, 23.7], [5.416, 9.833, 16.071], [8.059, 6.217, 23.654], [7.29, 2.697, 19.893], [5.784, 2.817, 17.969], [0.325, 4.467, 21.888], [6.841, 9.695, 20.016], [0.326, 7.966, 21.887], [0.003, 9.716, 23.7], [9.356, 7.966, 23.28], [0.388, 10.013, 16.278], [9.866, 1.256, 18.671], [5.588, 6.261, 18.217], [1.108, 5.981, 16.269], [0.389, 9.853, 18.42], [4.104, 4.463, 23.278], [8.105, 0.966, 21.695], [4.172, 7.997, 17.871], [8.061, 2.718, 23.655], [8.106, 7.965, 21.696], [0.679, 2.671, 18.144], [1.666, 6.084, 19.986], [6.692, 2.716, 22.18], [4.164, 9.645, 19.82], [9.425, 9.621, 19.874], [4.508, 0.952, 18.096], [2.855, 0.966, 21.691], [5.577, 0.966, 21.888], [9.358, 0.964, 23.278], [0.326, 0.966, 21.884], [1.44, 6.217, 22.174], [2.963, 7.962, 19.538], [5.252, 2.715, 23.704], [6.693, 9.715, 22.177], [8.149, 0.816, 19.568], [5.579, 7.965, 21.887], [9.355, 4.465, 23.281], [8.06, 9.718, 23.653], [8.184, 8.059, 19.449], [2.852, 4.466, 21.693], [10.502, 6.216, 23.702], [8.657, 10.202, 15.186], [1.941, 4.361, 17.985], [4.178, 6.222, 19.728], [10.393, 1.135, 14.602], [9.334, 6.45, 19.155], [3.378, 0.813, 15.897], [9.526, 7.805, 15.046], [7.02, 0.585, 17.915], [3.217, 5.121, 16.15], [6.873, 4.666, 18.163], [5.317, 2.377, 16.128], [5.392, 7.919, 15.126], [1.371, 7.641, 13.226], [10.263, 5.589, 12.258], [2.179, 5.095, 13.652], [6.976, 1.023, 15.688], [0.47, 3.558, 10.942], [10.434, 6.954, 10.782], [10.289, 5.948, 14.474]]}, "notes_on_the_results": {"known_limit": "Where our DFT code holds a lanthanide's 4f shell in the core, it uses pslibrary's PAW files with an added f projector. That projector was set by agreement with VASP, so a repeat in VASP isn't wholly independent. "}, "run_times": ["melt and quench of 2 cells with the learned potential PET-MAD, 64 runs (163 atoms): 3,008 to 5,317 s each on 4 vCPUs (AMD EPYC, Intel Xeon).", "r²SCAN relaxation in our DFT code, 128 runs (163 atoms): 132 to 800 s each on 16 vCPUs (AMD EPYC, Intel Xeon).", "HSE06 single point in our DFT code, 4 runs (163 atoms): 485 to 1,202 s each on 16 vCPUs (AMD EPYC, Intel Xeon)."]}